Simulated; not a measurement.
{"formula": "Pd2NiSi", "space_group": "Cmcm", "property": "electric field gradients and quadrupole couplings", "method": {"name": "r²SCAN", "program": "our DFT code", "known_error": "In our tests on 74 crystals, 83 quadrupole couplings of various elements lay typically 10% from the measured ones, and within 25% four times in five, though small ones can be far off."}, "notes": ["The gradients are for atoms at rest. Vzz is the tensor's principal value of largest size. A coupling is the size of eQVzz/h, for the isotope's tabulated quadrupole moment Q (Stone, IAEA, INDC(NDS)-0833, 2021).", "The gradient at Pd is what is left of large parts that cancel. In our repeats of gradients over 0.3 × 10²¹ V/m² that passed our other checks, our DFT code's and VASP's sizes differed by over a quarter at 3 of 36 sites of Pd and 12 of 55 of Pt.", "The gradient at Ni is less sure than the known error says. In our repeats of gradients over 0.3 × 10²¹ V/m² that passed our other checks, our DFT code's and VASP's sizes differed by over a quarter at 17 of 48 sites of Ni and 12 of 44 of Ir, against 4% of all others."], "caution": "Some of these results are doubtful; see the notes after them.", "values": {"sites": {"Pd": {"Vzz_1e21_V_per_m2": 2.44, "asymmetry": 0.1, "isotope": "105Pd", "quadrupole_coupling_size_MHz": 39.0, "highest_NQR_line_MHz": 11.7}, "Ni": {"Vzz_1e21_V_per_m2": 4.19, "asymmetry": 0.74, "Vzz_axis": "along b", "isotope": "61Ni", "quadrupole_coupling_size_MHz": 16.4, "highest_NQR_line_MHz": 8.92}, "Si": {"Vzz_1e21_V_per_m2": 2.74, "asymmetry": 0.69}}}, "structure": {"cell": {"a": 2.781, "b": 10.163, "c": 7.401}, "sites": [["Pd", "8f", 0, 0.1306, 0.0548], ["Ni", "4c", 0, 0.4509, 0.25], ["Si", "4c", 0, 0.7711, 0.25]], "relaxed_in": "r²SCAN", "starting_structure": "a calculated one from the Alexandria database"}, "ground_state": {"method": "r²SCAN", "program": "our DFT code", "energy_above_hull_meV_per_atom": 111, "magnetic_order": "none"}, "notes_on_the_results": {"notes": ["By Löwdin's projections, Ni's d orbitals hold 8.92 electrons, and dxy + dx²−y² − (dxz + dyz)/2 − dz² is +0.10, with z along the axis of Vzz. These counts move charge from anions to cations, so they compare only between sites with like neighbours, and to about 0.03 electron. A positive imbalance makes Vzz more positive, but uneven p orbitals, which aren't counted, often outweigh it.", "At Pd and Si, a coarser mesh of k-points may change the gradient by up to a quarter, or by 0.04 × 10²¹ V/m² where it is small."]}, "run_times": {"this_property": ["Our DFT code, r²SCAN single point with electric field gradients, 2 runs (8 atoms): 10 s (1,920 k-points) and 20 s (3,840 k-points) on 16 vCPUs (AMD EPYC).", "Our DFT code, r²SCAN single point (8 atoms, 864 k-points): 47 s on 4 vCPUs (Intel Xeon).", "Together these used 11 vCPU-minutes."]}}